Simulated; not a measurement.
{"title": "H₂O(g) → OH* + H*, at two top atoms that face each other across a trough (bare Ga and bare N) on GaN(10-10)", "sort": "dissociative adsorption", "process": "epitaxy on GaN from the vapour, or its doping, pretreatment or contamination", "equation": "H₂O(g) → OH* + H*", "surface": "GaN(10-10): the unreconstructed m-plane. It is clean. The site is two top atoms that face each other across a trough (Ga and N), which are bare. In the equation, * marks a group on the surface.", "molecules": ["water"], "series": [{"series": "dissociative adsorption, as the site changes (reaction: H₂O(g) → OH* + H*; crystal: GaN; face: (10-10); cover of the other sites: none)", "what_changes": "the site", "here": "at two top atoms that face each other across a trough (bare Ga and bare N)"}, {"series": "dissociative adsorption, as the reaction changes (crystal: GaN; face: (10-10); cover of the other sites: none; at two top atoms that face each other across a trough (bare Ga and bare N))", "what_changes": "the reaction", "here": "H₂O(g) → OH* + H*"}, {"series": "dissociative adsorption, as the crystal changes (reaction: H₂O(g) → OH* + H*; face: (10-10); cover of the other sites: none; site: two top atoms that face each other across a trough)", "what_changes": "the crystal", "here": "GaN, at two top atoms that face each other across a trough (bare Ga and bare N)"}], "method": {"slab": "The slab has 6 atomic layers, and was built at the bulk's r²SCAN+rVV10 lattice constants. Its lowest two layers are held, as is the underside's ending of H. The top's reconstruction and cover were chosen, and weren't tested against others. For this record DFT relaxed all but the 48 held atoms of the slab's 112 (Ga₄₈N₄₈H₁₆), in a periodic cell of 12.71 by 10.35 Å at 90° (1.32 nm²) that is 25 Å high.", "dft": "Plane-wave PAW DFT in our DFT code, with a cutoff of 540 eV (around which the plane waves fade out), a 2×2 mesh of k-points shifted from Γ by 0.5 and 0.5 of a step, Gaussian smearing of 0.02 eV and a dipole correction. Each gas is one molecule in a box, at the same cutoff. Structures were converged on r²SCAN+rVV10's own forces, to 0.03 eV/Å unless a doubt says otherwise, by our optimiser, in which a learned potential only chooses the next point. Each energy is then a single point with a search for lower electronic states, magnetic ones included. The values in HSE06-D3(BJ), rev-vdW-DF2, RPBE and ωB97M-V are such single points on r²SCAN+rVV10's structures, and not those methods' own minima or saddles. RPBE has no dispersion term, so can put a state that dispersion binds, as it does a large adsorbed molecule, far too high.", "search": "Paths were searched with the potential PET-MAD (PET-MAD-S 1.6, learned from r²SCAN without spin), with D3(BJ) added. From 2 choices of reacting atoms it relaxed 80 poses with the bonds half made, tried to climb from 4 of them to saddles, and drove the bonds from 10 other starts, and found 5 paths, repeats included. The choices were of these sorts: OH goes to the Ga atom and H to the N atom; OH goes to the N atom and H to the Ga atom. One of the lowest paths was then tried in DFT. A lower path, or another reaction altogether, may exist. Any barrier between the gas and the path's start wasn't searched for in DFT.", "zero_point_terms": "They are harmonic, from the vibrations of 11 atoms at and around the reacting bonds, with all the others held. Each is for r²SCAN+rVV10's own states, and needn't suit a method whose value is between others."}, "known_errors": ["This sort of step missed our check against measurements. Against 3 measured activation energies of hydrides' and HCl's sticking on Si(001) and Ge(001), with zero-point terms added and the lowest of our mechanisms for each, r²SCAN+rVV10 was off by 0.33 eV on average (98% of their mean size), and too low in each. On the same structures the error was 0.26 eV (77%) in HSE06-D3(BJ), 0.21 eV (62%) in rev-vdW-DF2, 0.19 eV (57%) in RPBE. An apparent activation energy of sticking is only a rough measure of the saddle's energy from the gas.", "In 94 random steps of this kind, a second search with two to four times the tries found a path more than 0.1 eV lower, or one with no barrier, in 6, where barriers averaged 1.0 eV. Six slower ones hadn't ended, and neither search can find a mechanism that wasn't among its routes.", "On our structures, mostly of non-metals, VASP's single points repeated 133 of r²SCAN+rVV10's barriers to 0.008 eV on average (1% of their mean size), and 159 reaction energies to 0.012 eV (1%). A finer k-mesh moved such values by under 0.01 eV on average (under 1%), and by 0.17 eV at most.", "Energies are electronic ones, extrapolated to no smearing, with no zero-point, thermal or entropy terms and no spin–orbit coupling. They hold for this slab and coverage, and the slab's size wasn't varied for this case."], "reacting_bonds": {"site_and_mechanism": "OH goes to the Ga atom and H to the N atom", "bonds_to_form": ["O113–Ga2", "H114–N14"], "bonds_to_break": ["O113–H114"]}, "outcome": "No barrier was found along this path. DFT followed it downhill to the reacted state. It starts 0.45 eV below the reactants apart, with the gas's nearest atom 2.6 Å from one of the surface's.", "values": [{"quantity": "barrier from the path's start to its end", "definition": "No saddle was found, in r²SCAN+rVV10. The other methods didn't test that.", "eV": {"r²SCAN+rVV10": 0.0}}, {"quantity": "reaction energy", "definition": "The energy of the path's end less that of the reactants apart. It's negative where the step releases energy. The product is the minimum in which this path ends, and may not be the lowest.", "eV": {"r²SCAN+rVV10": -2.14, "HSE06-D3(BJ)": -2.09, "rev-vdW-DF2": -1.93, "RPBE": -1.55, "ωB97M-V": -2.16}, "agreement": "The slab's 4 methods with dispersion agree on the sign, and span 0.23 eV, or 11% of r²SCAN+rVV10's value. RPBE, without dispersion, has the same sign as r²SCAN+rVV10.", "zero_point_term_to_add_eV": {"r²SCAN+rVV10": 0.09}}], "states": {"about": "All of these are r²SCAN+rVV10's, unless a key names another method. An atom's number is its place in the cell, and a bonded neighbour is any atom within about 1.3 times the sum of the covalent radii, which at a saddle can be a mere contact. Energies count from the surface before the step, with any arriving gas far away. Stiff vibrations are the harmonic ones above 1300 cm⁻¹, of the atoms around the reacting bonds alone. A slab's gap and edges are those of the whole thin slab at its k-points, surface states and underside included, so they aren't the material's own. Those points omit Γ, so they can overstate even the slab's gap, and serve only to compare states. Where a molecule has no bound empty level, its LUMO is a state of its box. The dipole is the whole cell's, and is positive where its positive end is on top.", "in_order": [{"state": "the surface before the step", "is": "a minimum", "bonded_neighbours_Å": {"Ga2": "N6 1.81, N22 1.90, N23 1.90", "N14": "Ga10 1.81, Ga18 1.88, Ga19 1.88"}, "bader_charges_e": {"Ga2": 1.55, "N14": -1.59}, "gap_eV": {"r²SCAN+rVV10": 2.66, "HSE06-D3(BJ)": 3.49}, "band_edges_from_the_vacuum_eV": {"r²SCAN+rVV10": {"highest_filled": -5.93, "lowest_empty": -3.26}, "HSE06-D3(BJ)": {"highest_filled": -6.32, "lowest_empty": -2.84}}, "dipole_e_Å": 0.14}, {"state": "the arriving gas", "is": "a molecule of H₂O", "lengths_Å": {"O113–H114": 0.96}, "stiff_vibrations_per_cm": [1642, 3812, 3915], "bonded_neighbours_Å": {"O113": "H114 0.96, H115 0.96", "H114": "O113 0.96"}, "bader_charges_e": {"O113": -1.14, "H114": 0.57}, "homo_lumo_gap_eV": {"r²SCAN+rVV10": 7.22, "HSE06-D3(BJ)": 7.97}}, {"state": "the path's start", "is": "no minimum, but the point from which DFT's free relaxation began, as the potential's search placed it", "energy_eV": -0.45, "lengths_Å": {"O113–Ga2": 3.26, "H114–N14": 2.57, "O113–H114": 0.97}}, {"state": "the path's end", "is": "a minimum", "energy_eV": -2.14, "lengths_Å": {"O113–Ga2": 1.83, "H114–N14": 1.03, "O113–H114": 2.09}, "stiff_vibrations_per_cm": [3354, 3856], "bonded_neighbours_Å": {"Ga2": "O113 1.83, N6 1.87, N22 2.00, N23 2.00", "N14": "H114 1.03, Ga10 1.88, Ga18 1.97, Ga19 1.97", "O113": "H115 0.96, Ga2 1.83", "H114": "N14 1.03"}, "bader_charges_e": {"Ga2": 1.74, "N14": -1.5, "O113": -1.26, "H114": 0.45, "sum over the atoms from the gas": -0.24}, "gap_eV": {"r²SCAN+rVV10": 2.27, "HSE06-D3(BJ)": 3.11}, "dipole_e_Å": 0.22}]}, "structures": {"about": "Positions in Å of the reacting groups and the atoms that hold them, with the vacuum along +z. The slab is periodic in its plane, so two bonded atoms may be printed a cell apart. The minima and saddles are r²SCAN+rVV10's.", "the path's start": "Ga2 4.77 2.70 13.71; N6 4.77 4.51 13.91; Ga10 4.77 -2.46 13.64; N14 4.77 -0.67 13.94; Ga18 3.18 -0.05 13.11; Ga19 6.35 -0.05 13.10; N22 3.19 1.90 13.02; N23 6.35 1.90 13.01; O113 5.10 1.19 16.58; H114 5.12 0.26 16.31; H115 5.46 1.21 17.47", "the path's end": "Ga2 4.76 2.66 13.97; N6 4.77 4.52 13.91; Ga10 4.77 -2.55 13.63; N14 4.77 -0.69 13.88; Ga18 3.12 0.01 13.04; Ga19 6.41 0.01 13.04; N22 3.19 1.92 12.98; N23 6.34 1.92 12.98; O113 4.75 1.67 15.52; H114 4.76 -0.31 14.84; H115 4.79 2.21 16.31"}, "run_times": ["relaxations with the learned potential PET-MAD and D3(BJ) (112 atoms): 22 s on 8 vCPUs (Intel Xeon).", "search for the step's paths with the learned potential PET-MAD and D3(BJ) (115 atoms): 2,536 s on 16 vCPUs (AMD EPYC).", "r²SCAN+rVV10 relaxation in our DFT code, with the learned potential PET-MAD choosing the steps (112 atoms): 101 s on 16 vCPUs (AMD EPYC).", "r²SCAN+rVV10 single point in our DFT code, with a search for lower electronic states, 3 runs (112 to 115 atoms): 168 to 226 s each on 16 vCPUs (AMD EPYC, Intel Xeon).", "r²SCAN+rVV10 relaxation of a molecule in our DFT code, with the learned potential PET-MAD choosing the steps (3 atoms): 17 s on 8 vCPUs (AMD EPYC).", "r²SCAN+rVV10 single point of a molecule in our DFT code, with a search for lower electronic states (3 atoms): 13 s on 8 vCPUs (AMD EPYC).", "r²SCAN+rVV10 search for saddles and their ends in our DFT code, with the learned potential PET-MAD choosing the steps (115 atoms): 497 s on 16 vCPUs (Intel Xeon 6975P-C).", "rev-vdW-DF2 single point of a molecule in our DFT code, with a search for lower electronic states (3 atoms): 9 s on 8 vCPUs (AMD EPYC).", "RPBE single point of a molecule in our DFT code, with a search for lower electronic states (3 atoms): 5 s on 8 vCPUs (AMD EPYC).", "HSE06-D3(BJ) single point of a molecule in our DFT code, with a search for lower electronic states (3 atoms): 10 s on 8 vCPUs (AMD EPYC).", "ωB97M-V single point of a molecule in our DFT code, with a search for lower electronic states (3 atoms): 30 s on 8 vCPUs (AMD EPYC).", "rev-vdW-DF2 single point in our DFT code, with a search for lower electronic states, 2 runs (112 to 115 atoms): 84 to 85 s each on 16 vCPUs (AMD EPYC).", "RPBE single point in our DFT code, with a search for lower electronic states, 2 runs (112 to 115 atoms): 71 to 88 s each on 16 vCPUs (AMD EPYC).", "HSE06-D3(BJ) single point in our DFT code, with a search for lower electronic states (112 atoms): 28 s on one H200.", "ωB97M-V single point in our DFT code, with a search for lower electronic states (112 atoms): 67 s on one H200.", "HSE06-D3(BJ) single point in our DFT code, with a search for lower electronic states (115 atoms): 2,166 s on 16 vCPUs (Intel Xeon).", "ωB97M-V single point in our DFT code, with a search for lower electronic states (115 atoms): 6,624 s on 16 vCPUs (Intel Xeon).", "r²SCAN+rVV10 force constants by finite differences in our DFT code, 2 runs (112 to 115 atoms): 774 to 930 s each on 16 vCPUs (AMD EPYC).", "r²SCAN+rVV10 force constants by finite differences in our DFT code (3 atoms): 33 s on 8 vCPUs (AMD EPYC)."]}